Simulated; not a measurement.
{"formula": "Hf4O", "space_group": "Fdd2", "property": "orbital make-up of the electronic states", "method": {"name": "r²SCAN, with Löwdin's projections of the states", "program": "our DFT code", "known_error": "In our tests on 61 crystals, our DFT code and VASP agreed within 0.05 eV on a centre and 1 point on a share nine times in ten, but another choice of orbitals often changes a share by 10 to 60% of itself, and typically moves a centre by 0.1 eV, or by 0.3 for an early metal's d and 0.7 for a metal's p."}, "notes": ["Our DFT code projects the states on free atoms' orbitals, made orthogonal by Löwdin's method, and our own script averages over energy, so counts and shares are approximate.", "A shell's centre is the mean energy of the middle 80% of its filled states, over all its element's atoms, and its marks are the means around their 10% and 90% points. Its count includes its share of the bonds, so a formally empty shell has one too.", "What a shell has below the lowest energy that is counted, as in the 2s bands of N, O and F, is left out, so its count can be short.", "Energies are from the Fermi level, and states are counted down to −12 eV. A shell may have gaps between its marks, so its centre is a mean and needn't be a level. Weight in a distant band can pull a mark far out, and the centre too.", "Densities of states are of both spins, and are converged to about 5%, except beside narrow peaks and in dips. Those at the Fermi level are averaged over about 0.1 eV, so beside a steep edge they take in its tail.", "The rest of the states lies in shells that aren't named, such as most elements' outer s, or in no orbital, as between the atoms. Most metals' empty p shells aren't projected on, so their neighbours' counts and shares take in part of that weight.", "These states are calculated without spin–orbit coupling, which would split Hf 5d."], "values": {"filled_shells": {"Hf 5d": {"electrons_per_atom": 2.9, "centre_eV": -1.86, "lower_mark_eV": -5.4, "upper_mark_eV": -0.5}, "O 2p": {"electrons_per_atom": 4.8, "centre_eV": -7.64, "lower_mark_eV": -8.3, "upper_mark_eV": -5.5}}, "states_at_the_fermi_level_per_eV_per_atom": 0.42, "mean_states_per_eV_per_atom_in_ranges_from_the_fermi_level": {"−1.5 to 0 eV": 0.72, "−0.3 to 0 eV": 0.46, "0 to 0.3 eV": 0.55, "0 to 1.5 eV": 0.78}, "shares_at_the_fermi_level_percent": {"Hf 5d": 89, "O 2p": 1, "the rest": 10}, "states_at_the_fermi_level_per_eV_per_atom_of_its_element": {"Hf 5d": 0.46, "O 2p": 0.024}}, "structure": {"cell": {"a": 10.141, "b": 11.18, "c": 6.442}, "sites": [["Hf", "16b", 0.1228, 0.1674, 0], ["Hf", "16b", 0.1236, 0.165, 0.5053], ["O", "8a", 0, 0, 0.4972]], "relaxed_in": "r²SCAN", "starting_structure": "a calculated one from the Alexandria database"}, "ground_state": {"method": "r²SCAN", "program": "our DFT code", "energy_above_hull_meV_per_atom": 11, "magnetic_order": "none"}, "notes_on_the_results": {"notes": ["Within 1.5 eV of the Fermi level the density of states, per eV and atom and averaged over about 0.1 eV, is highest (1.07) at +1.00 eV. Within 1.5 eV of the Fermi level it is lowest (0.41) at −0.05 eV.", "The remaining notes are on the crystal's structure and ground state.", "Another structure of this formula, one built by analogy with a form of Zr₄O, in space group R-3, lies 8 meV per atom below the crystal."]}, "run_times": {"this_property": ["Our DFT code, r²SCAN single point with density of states (10 atoms, 7×7×7 k-mesh, 14×14×14 k-mesh for the density of states): 96 s on 16 vCPUs (AMD EPYC)."]}}